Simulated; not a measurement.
{"formula": "KBi4F13", "space_group": "I-4", "property": "point defect", "of": {"defect": "Sn on Bi's site"}, "method": {"name": "r²SCAN supercell at one k-point, searched from several starting structures in PBEsol, corrected for its size, and set against HSE06's band edges", "program": "VASP 6.6.1, with our DFT code for the band edges and the permittivity, and pydefect 0.10.1 for the correction"}, "notes": ["Charges from +1 to −1 were calculated, in a supercell of 72 atoms whose images lie 11.1 Å apart. There, at one mean-value k-point, away from Γ, VASP relaxed nine defect structures with PBEsol, and then, with r²SCAN, the best at each charge that the defect held. A relaxation stops, often at its first step in the second functional, once it is predicted to gain under 4 meV more in the first or 8 meV in the second, and that gain is counted. One that runs out of steps may have up to 50 meV left. The size correction (after Kumagai and Oba) uses a static permittivity of 19 to 31 by axis.", "The band edges are HSE06's, by our DFT code, 6.6 eV apart. Aligned by the mean electrostatic potential, HSE06's valence-band top lies 0.66 eV below r²SCAN's, and its conduction-band bottom 0.25 eV above r²SCAN's, whose gap is 5.69 eV with the supercell's settings. These values leave out spin–orbit coupling, which narrows the ground state's gap by 0.80 eV. Unless it is said below, a deep level stays put while those edges move, so its depth changes by that edge's shift.", "Only the nearest neighbours are listed, so longer bonds may be left out.", "The remaining notes are on the crystal's structure and ground state.", "Without spin–orbit coupling, the gap in r²SCAN of a compound of Pb, Bi or Po can be far wider than the real one, as it is in PbTe and Bi₂Te₃.", "With spin–orbit coupling a gap in r²SCAN is usually too narrow, so it needn't be nearer the real one than the gap without."], "caution": "Some of these results are doubtful; see the notes after them.", "structure": {"cell": {"a": 9.131, "c": 6.227}, "sites": [["K", "2a", 0, 0, 0], ["Bi", "8g", 0.0552, 0.2998, 0.5072], ["F", "2c", 0, 0.5, 0.25], ["F", "8g", 0.0636, 0.3579, 0.893], ["F", "8g", 0.0879, 0.8561, 0.6723], ["F", "8g", 0.118, 0.7664, 0.2759]], "relaxed_in": "r²SCAN", "starting_structure": "a guess, made by putting other elements into another crystal's structure, and relaxing or resizing it with learned potentials"}, "values": {"stable_charges": null, "transition_levels": null, "formation_energy_with_fermi_level_at_valence_band_top_eV": null, "formation_energy_with_fermi_level_in_mid_gap_eV": null}, "ground_state": {"method": "r²SCAN", "program": "our DFT code", "energy_above_hull_meV_per_atom": 0, "magnetic_order": "none"}, "notes_on_the_results": {"notes": ["The defect's levels aren't settled, since at a charge of +1 a run didn't finish or didn't settle.", "The study goes on without counting those runs of the defect, so none of the numbers below is settled. As the Fermi level rises through the gap, the defect's charge goes from +1 to −1. (+1/−1) lies 3.47 eV above the valence-band top and 3.14 eV below the conduction-band bottom. It takes more than one electron at once (negative U), and there the charge 0 lies 0.45 eV higher. A missing state could only deepen the acceptor level.", "At a charge of −1, it has 6 F at 2.19 to 2.59 Å, where Bi had 7 F at 2.19 to 2.61 Å (of which 1 F is now 2.83 Å away). At a charge of +1, it has 8 F at 2.03 to 2.31 Å, where Bi had 7 F at 2.19 to 2.61 Å, and lies 0.4 Å off the site, and 3 F atoms have moved 0.5 to 0.7 Å towards the defect's site.", "Formation energy, not settled: 0.79 eV with the Fermi level in mid-gap (−2.51 eV at the valence-band top and −2.18 eV at the conduction-band bottom), under the conditions of growth that favour the defect most, with chemical potentials, counted from the elements at 0 K, of −0.82 eV for Sn and −0.75 eV for Bi, in equilibrium with solid BiF₃ from the Materials Project, solid Sn₃F₈ from the Materials Project and solid K₂SnF₆ from the Materials Project. Where the energy is below zero, the defect would form until it had moved the Fermi level.", "At a charge of 0 the defect can capture an electron from the conduction-band bottom, which frees 3.58 eV. Its luminescence isn't settled, since its levels aren't, so these numbers are only for information. The atoms then move, by 4.7 amu^½ Å in mass-weighted distance, and give 1.90 eV to phonons, so the emission peaks at 1.68 eV. Of that relaxation, 0.59 eV is the correction for the cell's size, mostly for the ions' polarisation beyond it. The motion and its forces are only those within the cell. By the forces that set off that motion, the phonons' mean energy is 47 meV, and so the Huang–Rhys factor is 41. That makes the band 0.70 eV wide at half its height in the cold, and 0.83 eV at 300 K. The two states' parabolas cross 0.37 eV up, which is the classical barrier to capture without light. Any error in HSE06's gap passes into these energies. This capture is at the level (0/−1), 3.02 eV above the valence-band top and 3.58 eV below the conduction-band bottom. That isn't among the levels above, since the state at a charge of 0 misses being stable by 0.45 eV where it comes nearest. In that state, with one unpaired electron and 56% of the atoms' spin on one Sn, it has 7 F at 2.08 to 2.54 Å, where Bi had 7 F at 2.19 to 2.61 Å.", "At a charge of +1 at least one starting structure didn't settle, or rearranged the whole cell, and is left out."], "on_the_method": {"known_error": "Twenty donors' levels were 0.15 eV from measured ones on average, but the seven deeper than 0.1 eV were 0.4 off and the worst 1.4; formation energies were 0.5 eV off for Schottky and Frenkel pairs, nearly all in halides, and a like calculation of neutral oxygen vacancies was 0.8 eV off."}}, "run_times": {"this_property": ["Our DFT code, HSE06 single point with band energies (18 atoms, 3×3×3 k-mesh, bands at 3 k-points): 64 s on 16 vCPUs (Intel Xeon).", "Our DFT code, r²SCAN single point with band energies (18 atoms, 5×5×5 k-mesh, bands at 4 k-points): 26 s on 4 vCPUs (Intel Xeon).", "Our DFT code, r²SCAN DFPT Γ-point phonons, permittivity and Born charges with their ground state (18 atoms, 32 k-points, further k-points of its own for the field's response): 33 s on 16 vCPUs (AMD EPYC).", "pydefect, finite-size charge corrections, 9 runs: 2 to 4 s each on 4 vCPUs (AMD EPYC), summing to 26 s.", "Its runs, timed or not, include those on the perfect crystal, and any on an element, but not those behind its hull of competing phases."]}}